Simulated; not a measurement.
{"formula": "ZrSnF6", "space_group": "P2/c", "property": "band gap", "method": {"name": "HSE06, without phonons or spin–orbit coupling, but for the values that name the coupling", "program": "dft", "known_error": "In our tests on ten ionic halides to which it gave 4 to 6 eV, HSE06 was 1.1 to 2.6 eV narrower than the measured band gap."}, "notes": ["The change that spin–orbit coupling makes to the gap is from HSE06 made self-consistent with it.", "Coordinates of k are in the reciprocal axes of the conventional cell."], "caution": "The crystal's structure or ground state is in some doubt; see the notes after the results.", "values": {"band_gap_eV": 5.03, "gap_type": "direct", "valence_top_at": "zone-boundary point k = (0.5, 0.5, 0)", "conduction_bottom_at": "zone-boundary point k = (0.5, 0.5, 0)", "least_direct_gap_eV": 5.03, "band_gap_with_spin_orbit_eV": 4.99, "least_direct_gap_with_spin_orbit_eV": 4.99}, "structure": {"cell": {"a": 6.614, "b": 5.127, "c": 7.319, "beta": 120.01}, "sites": [["Zr", "2e", 0, 0.0201, 0.25], ["Sn", "2f", 0.5, 0.5294, 0.25], ["F", "4g", 0.1074, 0.1955, 0.0262], ["F", "4g", 0.2351, 0.3075, 0.4157], ["F", "4g", 0.3083, 0.1689, 0.8099]], "relaxed_in": "r²SCAN+rVV10", "starting_structure": "a measured one from the Crystallography Open Database"}, "ground_state": {"method": "r²SCAN+rVV10", "program": "dft", "energy_above_hull_meV_per_atom": 0, "band_gap_eV": 4.25, "band_gap_with_spin_orbit_eV": 4.21, "magnetic_order": "none"}, "notes_on_the_results": {"notes": ["The remaining notes are on the crystal's structure and ground state.", "Only estimates put some other structures of this formula higher, so one may still be lower. They rest partly on a stored DFT result in the DFT code's r²SCAN, shifted by a fit to the scale of the DFT code's r²SCAN+rVV10, and partly on a structure that a learned potential relaxed, and DFT didn't."]}, "run_times": {"this_property": ["HSE06 single point with band energies, 2 runs (16 atoms): 23 s (24 k-points, bands at 1 k-point) and 59 s (30 k-points, bands at 2 k-points) on 16 vCPUs (AMD EPYC).", "HSE06+SOC single point with band energies (16 atoms, 24 k-points, bands at 1 k-point): 2.2 min on 16 vCPUs (AMD EPYC).", "Together these used 57 vCPU-minutes."]}}